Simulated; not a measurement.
{"formula": "Sr4Hf3O10", "space_group": "I4/mmm", "property": "point defect", "of": {"defect": "O vacancy", "site": ["O", "4e", 0, 0, 0.2132]}, "method": {"name": "r²SCAN supercell at one k-point, searched from several starting structures in PBEsol, corrected for its size, and set against HSE06's band edges", "program": "VASP 6.6.1, with our DFT code for the band edges and the permittivity, and pydefect 0.10.1 for the correction", "known_error": "Seven anion vacancies' levels were 0.6 eV from measured ones on average; formation energies were 0.5 eV off for Schottky and Frenkel pairs, nearly all in halides, and a like calculation of neutral oxygen vacancies was 0.8 eV off."}, "notes": ["The band edges are HSE06's, by our DFT code, 5.3 eV apart. Aligned by the mean electrostatic potential, HSE06's valence-band top lies 0.69 eV below r²SCAN's, and its conduction-band bottom 0.34 eV above r²SCAN's, whose gap is 4.26 eV with the supercell's settings. These values leave out spin–orbit coupling, which narrows the ground state's gap by 0.03 eV. Unless it is said below, a deep level stays put while those edges move, so its depth changes by that edge's shift.", "The remaining notes are on the crystal's structure and ground state.", "The gap in r²SCAN is typically 20 to 30% too narrow, by our tests."], "caution": "Some of these results are doubtful; see the notes after them.", "values": {"stable_charges": null, "transition_levels": null, "formation_energy_with_fermi_level_at_valence_band_top_eV": null, "formation_energy_with_fermi_level_in_mid_gap_eV": null}, "structure": {"cell": {"a": 4.112, "c": 29.121}, "sites": [["Sr", "4e", 0, 0, 0.2957], ["Sr", "4e", 0, 0, 0.4303], ["Hf", "2a", 0, 0, 0], ["Hf", "4e", 0, 0, 0.1424], ["O", "4c", 0, 0.5, 0], ["O", "4e", 0, 0, 0.0708], ["O", "4e", 0, 0, 0.2132], ["O", "8g", 0, 0.5, 0.1409]], "relaxed_in": "r²SCAN", "starting_structure": "a calculated one from the Materials Cloud three-dimensional crystals database, as copied in the data set Massive Atomic Diversity"}, "ground_state": {"method": "r²SCAN", "program": "our DFT code", "energy_above_hull_meV_per_atom": 30, "magnetic_order": "none"}, "notes_on_the_results": {"notes": ["Charges from +2 to 0 were calculated, in a supercell of 85 atoms whose images lie 9.2 Å apart. There, at one mean-value k-point, away from Γ, VASP relaxed eight defect structures with PBEsol, and then, with r²SCAN, the best at each charge that the defect held. A relaxation stops, often at its first step in the second functional, once it is predicted to gain under 4 meV more in the first or 8 meV in the second, and that gain is counted. One that runs out of steps may have up to 50 meV left. The size correction (after Kumagai and Oba) uses a static permittivity of 30 to over 200 by axis. Of three sites it is on the one that is lowest at a charge of +2, by 0.56 and 0.61 eV in PBEsol. Its other charges were started only there, and on another site its levels may differ. Of the four sites that O has, only three were calculated.", "The defect's levels aren't settled, since at a charge of 0 the whole cell rearranged. Started from the same rearrangement, the perfect supercell falls by 0.80 eV in PBEsol, so at the search's rough settings the crystal itself isn't stable.", "The study goes on without counting those runs of the defect, so none of the numbers below is settled. That leaves no calculated state at a charge of 0, though one there may be stable. It may lie far lower, so any formation energy below may be far too high, and any charge beyond those that were calculated is a guess. Started from the distortion around one of the defect's states, the perfect supercell falls by 0.82 eV in PBEsol, and each state's energy may hold a gain of that kind. As the Fermi level rises through the gap, the defect's charge goes from +2 to +1, then 0. (+2/+1) lies 3.56 eV above the valence-band top and 1.73 eV below the conduction-band bottom. (+1/0) isn't settled: at a charge of 0, a state that holds its electron may be missing. It isn't known whether the defect can turn negative.", "At a charge of +2, its nearest Hf (at first 2.06 Å away) moves about 0.15 Å outwards, and its nearest Sr (at first 2.40 Å away) moves about 0.2 Å outwards. At a charge of +1, with one unpaired electron and 39% of the atoms' spin on one Hf and one Sr, its nearest Hf (at first 2.06 Å away) moves about 0.1 Å outwards, and its nearest Sr (at first 2.40 Å away) moves about 0.05 Å outwards.", "Formation energy, not settled: −2.42 eV with the Fermi level in mid-gap (−7.71 eV at the valence-band top and 1.14 eV or less at the conduction-band bottom), under the conditions of growth that favour the defect most, with a chemical potential, counted from the element at 0 K, of −5.95 eV for O, in equilibrium with elemental Sr and solid SrHfO₃ from the Materials Project. Under the conditions that favour it least, it costs 4.85 eV more. Where the energy is below zero, the defect would form until it had moved the Fermi level. These energies put the crystal 30 meV per atom above its competing phases of other formulas, which is within the functional's error, so it is taken as level with them, which narrows the chemical potentials' range or fixes them.", "At a charge of +1 the defect can capture a hole from the valence-band top, which frees 3.56 eV. Its luminescence isn't settled, since its levels aren't, so these numbers are only for information. The atoms then move, by 3.4 amu^½ Å in mass-weighted distance, and give 1.24 eV to phonons, so the emission peaks at 2.32 eV. Of that relaxation, 0.42 eV is the correction for the cell's size, mostly for the ions' polarisation beyond it. The motion and its forces are only those within the cell. By the forces that set off that motion, the phonons' mean energy is 48 meV, and so the Huang–Rhys factor is 26. That makes the band 0.57 eV wide at half its height in the cold, and 0.67 eV at 300 K. The two states' parabolas cross 1.1 eV up, which is the classical barrier to capture without light. Any error in HSE06's gap passes into these energies.", "At a charge of 0 at least one starting structure didn't settle, or rearranged the whole cell, and is left out.", "These further numbers aren't settled. A state at a charge of 0 isn't counted, since the whole cell rearranged. If it is counted, then by r²SCAN's own states, at +2, +1 and 0, (+1/0) lies 1.28 eV below the conduction-band bottom. A rearranged cell's energy may include the 0.80 eV that the perfect supercell gains too.", "The remaining notes are on the crystal's structure and ground state.", "Another structure of this formula, one from the Materials Project in space group Cmce, lies 20 meV per atom below the crystal."]}, "run_times": {"this_property": ["Our DFT code, r²SCAN single point (17 atoms, 49 k-points): 9 s on 4 vCPUs (AMD EPYC).", "Our DFT code, HSE06 single point with band energies (17 atoms, 25 k-points, bands at 1 k-point): 28 s on 16 vCPUs (AMD EPYC).", "Our DFT code, r²SCAN single point with band energies (17 atoms, 81 k-points, bands at 4 k-points): 13 s on 4 vCPUs (AMD EPYC).", "Our DFT code, r²SCAN DFPT Γ-point phonons, permittivity and Born charges with their ground state (17 atoms, 49 k-points, further k-points of its own for the field's response): 44 s on 16 vCPUs (AMD EPYC).", "pydefect, finite-size charge corrections, 9 runs: 3 to 5 s each on 4 vCPUs (AMD EPYC), summing to 35 s.", "Its runs, timed or not, include those on the perfect crystal, and any on an element, but not those behind its hull of competing phases."]}}